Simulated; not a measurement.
{"formula": "Mg4Ir2SnSi", "space_group": "P-6m2", "property": "optical response and colour of a metal", "method": {"name": "r²SCAN", "program": "dft", "known_error": "In our tests on 21 metals, its reflectance near 633 nm missed the measured one by 4 percentage points in the median, but by 19 to 28 in copper, TiN and AuAl₂, and in an earlier test by 38 in VN."}, "notes": ["The spectrum is that of independent particles, without local fields or spin–orbit coupling. The free electrons' damping isn't calculated, but taken as 0.1 eV. The transitions between bands are smeared by 0.1 eV, and their lifetimes, which would smooth peaks and dips, are left out.", "A reflectance is a flat surface's at normal incidence, and the colour is that of its mirror reflection in daylight. They and ε are means over polarisations. The film is free-standing and has that mean ε, and the sunlight is AM1.5G. The sphere is far smaller than the wavelength, and a value for a range is a mean over photon energy.", "The lowest plasmon is taken as the first energy at which ε₁ rises through zero with an ε₂ under 2, or under 5 if that zero is sharp. The strongest peak of energy loss can lie far higher. Over 8 eV ε₁ often grazes zero, so the plasmon can be many eV wide, and another zero could have counted. Its energy hasn't been tested against measurement."], "values": {"unscreened_plasma_energy_of_free_electrons_eV": 5.0, "least_unscreened_plasma_energy_over_polarisations_eV": 1.59, "polarisation_of_plasmon_and_onset": "across c", "lowest_plasmon_eV": 15.57, "interband_onset_eV": null, "reflectance_percent": {"450 nm": 44, "550 nm": 50, "633 nm": 51, "650 nm": 50}, "permittivity_at_633_nm": {"ε1": 1.6, "ε2": 15}, "interband_ε2": {"0.5 eV": 9.4, "0.75 eV": 10, "1 eV": 12, "1.25 eV": 17, "1.5 eV": 12, "2 eV": 14, "3 eV": 6.7, "5 eV": 9.1}, "colour_CIELAB": {"L*": 76, "a*": 0, "b*": 6, "C*": 6}, "sunlight_absorbed_by_an_opaque_piece_percent": 48, "daylight_through_a_10_nm_film_percent": 35, "width_of_hyperbolic_range_eV": 0.29, "absorption_of_a_small_sphere_in_water_um2_per_um3": {"400 to 700 nm": 19, "700 to 1350 nm": 5.0}, "mean_interband_ε2_from_800_to_2500_nm": 12}, "structure": {"cell": {"a": 4.368, "c": 8.705}, "sites": [["Mg", "2g", 0, 0, 0.335], ["Mg", "2h", "1/3", "2/3", 0.1761], ["Ir", "1a", 0, 0, 0], ["Ir", "1d", "1/3", "2/3", 0.5], ["Sn", "1e", "2/3", "1/3", 0], ["Si", "1f", "2/3", "1/3", 0.5]], "relaxed_in": "r²SCAN", "starting_structure": "a calculated one from the Open Quantum Materials Database"}, "ground_state": {"method": "r²SCAN", "program": "dft", "energy_above_hull_meV_per_atom": 64, "magnetic_order": "none"}, "notes_on_the_results": {"notes": ["The free electrons' plasma energy is 5.00 eV (6.0 across c and 1.6 along c). The plasmon is given for light polarised across c, where the crystal conducts best. That polarisation's ε₁ first rises through zero at 3.36 eV, but with an ε₂ of 5.3 that is too damped to count as a plasmon. The lowest zero that is sharp, or has little loss, is the plasmon at 15.57 eV.", "Up to 8 eV, the mean ε₂ of the transitions between bands has local peaks of 18 at 1.2 eV, 15 at 2.0 eV, 12 at 4.3 eV and 8.1 at 6.5 eV. For light polarised across c, the ε₂ of the transitions between bands is already over 1 at 0.3 eV, the lowest energy that is looked at, so no onset is given. A clear window, in which it stays under 1 just above the plasmon, is looked for only where the plasmon lies under 5 eV.", "At 633 nm, by axis, ε is −4.7 + 18i across c and 14 + 8.6i along c. Depending on the polarisation, it reflects 58% across c and 38% along c, a contrast of 19 points by the unrounded values.", "Between 0.5 and 5 eV, a small sphere of it in water absorbs with its most prominent peak at 3.23 eV, where its cross-section for each volume is 38 μm² per μm³ and ε is −1.2 + 5.6i for the polarisation that absorbs most. By 5 eV that cross-section has risen further, to 51. The sphere's plasmon needs ε₁ near −3.5 and a small ε₂.", "From 0.61 eV to 0.90 eV the crystal is hyperbolic: ε₁ is negative for one polarisation and positive for another, and in both larger in size than ε₂. The loss matters least at 0.69 eV, where ε is −48 + 23i across c and 6.0 + 2.8i along c. Its lower end is set by the positive ε₁, and just beyond it ε is 2.8 + 3.1i along c. Its upper end is set by the negative ε₁, and just beyond it ε is −20 + 21i across c."]}, "run_times": {"this_property": ["r²SCAN single point with independent-particle optics (8 atoms, 500 k-points, 100 bands, k·p interpolation between the k-points): 57 s on 4 vCPUs (AMD EPYC)."]}}